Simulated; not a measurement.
{"formula": "GeWO4", "space_group": "C2/c", "property": "orbital make-up of the electronic states", "method": {"name": "r²SCAN+U (U = 3 eV on W), with Löwdin's projections of the states", "program": "our DFT code", "known_error": "In our tests on eleven compounds of Cr to Ni, VASP's U, which acts on other orbitals than our DFT code's, gave the d states 1 to 9 points more of the valence edge, in one made the lowest empty state another band's, and moved the d states' centre up by up to 0.4 eV and the anion's p down by up to 0.6 in the five where those were compared, while another choice of orbitals often changes a share by 10 to 60% of itself."}, "notes": ["Our DFT code projects the states on free atoms' orbitals, made orthogonal by Löwdin's method, and our own script averages over energy, so counts and shares are approximate.", "A shell's centre is the mean energy of the middle 80% of its filled states, over all its element's atoms, and its marks are the means around their 10% and 90% points. Its count includes its share of the bonds, so a formally empty shell has one too.", "What a shell has below the lowest energy that is counted, as in the 2s bands of N, O and F, is left out, so its count can be short.", "Energies are from the valence-band top, and states are counted down to −12 eV, or −17 for Ge 4s. A shell may have gaps between its marks, so its centre is a mean and needn't be a level. Weight in a distant band can pull a mark far out, and the centre too.", "The U lowers the filled states of the shell that it acts on and raises the empty ones, so these figures depend on its size.", "The shares of the highest filled and the lowest empty state are means over any states that are degenerate with them. Those within 0.3 eV can differ, since a flatter band nearby can outweigh that state.", "The rest of the states lies in shells that aren't named, such as most elements' outer s, or in no orbital, as between the atoms. Most metals' empty p shells aren't projected on, so their neighbours' counts and shares take in part of that weight.", "These states are calculated without spin–orbit coupling, which would split W 5d.", "The remaining notes are on the crystal's structure and ground state.", "In our tests on oxides, the gap in r²SCAN with a U missed measured ones by 0.5 eV on average, and was about as often too wide as too narrow."], "values": {"filled_shells": {"Ge 4s": {"electrons_per_atom": 1.8, "centre_eV": -5.45, "lower_mark_eV": -8.7, "upper_mark_eV": -0.6}, "Ge 4p": {"electrons_per_atom": 0.9, "centre_eV": -5.19, "lower_mark_eV": -7.0, "upper_mark_eV": -2.9}, "W 5d": {"electrons_per_atom": 3.0, "centre_eV": -5.45, "lower_mark_eV": -7.3, "upper_mark_eV": -2.9}, "O 2p": {"electrons_per_atom": 4.8, "centre_eV": -4.14, "lower_mark_eV": -6.9, "upper_mark_eV": -2.1}}, "shares_within_0.3_eV_of_the_valence_band_top_percent": {"O 2p": 59, "Ge 4s": 31, "W 5d": 4, "Ge 4p": 1, "the rest": 4}, "shares_within_0.3_eV_of_the_conduction_band_bottom_percent": {"W 5d": 56, "Ge 4p": 26, "O 2p": 14, "the rest": 4}, "shares_of_the_highest_filled_state_percent": {"O 2p": 64, "Ge 4s": 29, "W 5d": 3, "the rest": 3}, "shares_of_the_lowest_empty_state_percent": {"W 5d": 59, "Ge 4p": 24, "O 2p": 13, "the rest": 4}}, "structure": {"cell": {"a": 11.305, "b": 5.8, "c": 5.032, "beta": 112.15}, "sites": [["Ge", "4c", 0.25, 0.25, 0], ["W", "4e", 0, 0.1855, 0.25], ["O", "8f", 0.0994, 0.0929, 0.6368], ["O", "8f", 0.1183, 0.3739, 0.2176]], "relaxed_in": "r²SCAN+U (U = 3 eV on W)", "starting_structure": "a calculated one from the Open Quantum Materials Database"}, "ground_state": {"method": "r²SCAN+U", "program": "our DFT code", "energy_above_hull_meV_per_atom": 239, "magnetic_order": "none"}, "notes_on_the_results": {"notes": ["The remaining notes are on the crystal's structure and ground state.", "Another structure of this formula, one from the Materials Project in space group Pnna, lies 159 meV per atom below the crystal."]}, "run_times": {"this_property": ["Our DFT code, r²SCAN+U single point with density of states (12 atoms, 150 k-points, 1,452-point k-mesh for the density of states): 28 s on 16 vCPUs (AMD EPYC)."]}}